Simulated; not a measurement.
{"formula": "SmSbTe", "space_group": "P4/nmm", "property": "Bader charges", "method": {"name": "r²SCAN+rVV10, with Bader's analysis of the density", "program": "our DFT code", "known_error": "In our tests on ten compounds of lanthanides with 4f in the core, our DFT code's charge on the lanthanide was 0.03 to 0.08 e higher than VASP's, and no other element's differed by more."}, "notes": ["A Bader charge is not an oxidation state: in a salt it's usually smaller, and in an alloy it also counts how the atoms share the space.", "Our own script averages the atoms' charges, and gives any maximum of the density on a bond between two like atoms of a non-metal or metalloid to those atoms.", "Electrons between the atoms, as in an electride, count as an atom's unless the density has a maximum there.", "The values leave out spin–orbit coupling.", "The remaining notes are on the crystal's structure and ground state.", "Sm is calculated as trivalent, with its 4f electrons held in the core, so their moment and levels are left out. Its PAW file is pslibrary's, regenerated with an added f projector that was set by agreement with VASP.", "Sm's empty 4f level may really lie below the conduction band, and narrow the gap.", "The ground state's values with spin–orbit coupling are our DFT code's without it, plus the changes that VASP finds in r²SCAN, since our DFT code can't add it with our PAW files that hold 4f electrons in the core."], "values": {"mean_charges_e": {"Sm": 1.65, "Sb": -0.52, "Te": -1.13}, "mean_basin_volumes_Å3": {"Sm": 19.3, "Sb": 30.3, "Te": 37.0}}, "structure": {"origin_choice": 2, "cell": {"a": 4.285, "c": 9.423}, "sites": [["Sm", "2c", 0.25, 0.25, 0.2758], ["Sb", "2a", 0.75, 0.25, 0], ["Te", "2c", 0.25, 0.25, 0.6234]], "relaxed_in": "r²SCAN+rVV10", "starting_structure": "a calculated one from the Materials Project"}, "ground_state": {"method": "r²SCAN+rVV10", "program": "our DFT code", "energy_above_hull_meV_per_atom": 0, "magnetic_order_without_4f_moments": "none"}, "run_times": {"this_property": ["Our DFT code, r²SCAN+rVV10 single point with Bader charges (6 atoms, 216 k-points): 11 s on 4 vCPUs (AMD EPYC)."]}}